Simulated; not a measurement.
{"formula": "ZrNbBi", "space_group": "I4/mmm", "property": "electric field gradients and quadrupole couplings", "method": {"name": "r²SCAN", "program": "dft", "known_error": "In our tests on 74 crystals, 83 quadrupole couplings of various elements lay typically 10% from the measured ones, and within 25% four times in five, though small ones can be far off."}, "notes": ["The gradients are for atoms at rest. Vzz is the tensor's principal value of largest size. A coupling is the size of eQVzz/h, for the isotope's tabulated quadrupole moment Q (Stone, IAEA, INDC(NDS)-0833, 2021, and for Bi arXiv:2503.19488). The gradients are calculated with harder PAW data than usual, which can change the gradients at elements other than Bi by about a tenth.", "Spin–orbit coupling is left out, which can move the gradients at and beside Bi. In our tests it moved some heavy elements' by next to nothing, and Bi's in Bi₂Se₃ by over half."], "caution": "Some of these results are doubtful; see the notes after them.", "structure": {"cell": {"a": 4.239, "c": 15.014}, "sites": [["Zr", "4e", 0, 0, 0.1559], ["Nb", "4c", 0, 0.5, 0], ["Bi", "4e", 0, 0, 0.3579]], "relaxed_in": "r²SCAN", "starting_structure": "a calculated one from the Alexandria database"}, "values": {"sites": {"Zr": {"Vzz_1e21_V_per_m2": -6.26, "asymmetry": 0.0, "isotope": "91Zr", "quadrupole_coupling_size_MHz": 26.7, "highest_NQR_line_MHz": 8.0}, "Nb": {"Vzz_1e21_V_per_m2": -11.7, "asymmetry": 0.05, "isotope": "93Nb", "quadrupole_coupling_size_MHz": 90.4, "highest_NQR_line_MHz": 15.1}, "Bi": {"Vzz_1e21_V_per_m2": 0.86, "asymmetry": 0.0, "Vzz_axis": "along c (towards a neighbouring Zr)", "isotope": "209Bi", "quadrupole_coupling_size_MHz": 8.8, "highest_NQR_line_MHz": 1.47}}}, "ground_state": {"method": "r²SCAN", "program": "dft", "energy_above_hull_meV_per_atom": 44, "magnetic_order": "none"}, "notes_on_the_results": {"notes": ["At Bi, a coarser mesh of k-points changes the gradient by 6%.", "By Löwdin's projections, Bi's p orbital along the axis of Vzz holds 1.25 electrons, and the two across it 1.22 each on average. These counts move charge from anions to cations, so they compare only between sites with like neighbours, and to about 0.03 electron. In our tests an imbalance of under 0.2 electron followed the gradient poorly.", "At Zr and Nb, a coarser mesh of k-points may change the gradient by up to a quarter, or by 0.04 × 10²¹ V/m² where it is small."]}, "run_times": {"this_property": ["r²SCAN single point with electric field gradients (6 atoms, 3,087 k-points, 800 eV cutoff): 20 s on 16 vCPUs (AMD EPYC).", "r²SCAN single point with electric field gradients (6 atoms, 1,728 k-points, 800 eV cutoff): 33 s on 4 vCPUs (AMD EPYC).", "r²SCAN single point (6 atoms, 800 k-points): 10 s on 4 vCPUs (AMD EPYC).", "Together these used 8.2 vCPU-minutes."]}}